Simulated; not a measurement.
{"formula": "Rb4CaCl6", "space_group": "R-3c", "property": "Bader charges", "method": {"name": "r²SCAN+rVV10, with Bader's analysis of the density", "program": "our DFT code", "known_error": "In our tests on over 100 crystals, our DFT code's and VASP's mean charges of an element differed by 0.01 e in the median, and by about 0.3 e at most, in perchlorates, where our DFT code's match a calculation with all the electrons."}, "notes": ["A Bader charge is not an oxidation state: in a salt it's usually smaller, and in an alloy it also counts how the atoms share the space.", "Our own script averages the atoms' charges, and gives any maximum of the density on a bond between two like atoms of a non-metal or metalloid to those atoms.", "The remaining notes are on the crystal's structure and ground state.", "The gap of a halide in r²SCAN+rVV10 is typically 25 to 35% too narrow, by our tests."], "values": {"mean_charges_e": {"Rb": 0.86, "Ca": 1.57, "Cl": -0.84}, "mean_basin_volumes_Å3": {"Rb": 27.9, "Ca": 12.8, "Cl": 35.5}}, "structure": {"cell": {"a": 12.448, "c": 15.629}, "sites": [["Rb", "6a", 0, 0, 0.25], ["Rb", "18e", 0.3725, 0, 0.25], ["Ca", "6b", 0, 0, 0], ["Cl", "36f", 0.0284, 0.1908, 0.3987]], "relaxed_in": "r²SCAN+rVV10", "starting_structure": "a calculated one from the Alexandria database"}, "ground_state": {"method": "r²SCAN+rVV10", "program": "our DFT code", "energy_above_hull_meV_per_atom": 0, "magnetic_order": "none"}, "notes_on_the_results": {"notes": ["The basins leave out 4% of the cell, where the density is under 0.001 electrons per bohr³."]}, "run_times": {"this_property": ["Our DFT code, r²SCAN+rVV10 single point with Bader charges (22 atoms, 54 k-points): 10 s on 16 vCPUs (AMD EPYC)."]}}